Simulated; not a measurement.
{"fragment": "H", "formula": "H", "covered_by": "H*, 24 in the cell, or 15.2 a nm²", "face": "MnP-type RhSi(011)", "about": "Part of a network of reactions for the thermal atomic layer deposition of RhSi on itself. The slab was cut from the crystal at rev-vdW-DF2's lattice (a = 5.570, b = 3.107, c = 6.393 Å), and is 7.0 Å thick, with its lowest 50% of atoms held and Si outermost. In rev-vdW-DF2 it had the lowest surface energy of 38 endings of 9 low-index faces that aren't polar, each in its smallest cell, at chemical potentials midway between those of the film's equilibria with its two neighbouring solids. In rev-vdW-DF2's tests of this slab with Cl, CO and an adatom, a finer k-mesh than the energies' moved an energy of adsorption by up to 0.02 eV (1.2%), and more held layers by 0.05 eV (3.8%), where the percentages are of those energies' mean size. The film is taken to be this form of the crystal, though it may grow in another, or be amorphous.", "method": "Plane-wave PAW DFT in our DFT code. rev-vdW-DF2 made the structures and vibrations, from starts that learned potentials proposed, and r²SCAN+rVV10, optB88-vdW and RPBE are single points on those structures. optB88-vdW is close kin to rev-vdW-DF2, so their agreement shows little. RPBE has no dispersion, so it binds large fragments too weakly, to the slab and to each other. A star marks what is adsorbed. Energies are electronic, with no zero-point energy unless they say so. PET-MAD ran with D3 dispersion. The slab is Rh48Si48, with its lowest 48 atoms held, in a cell of 1.58 nm² by 22.5 Å, with a dipole correction. Its k-mesh is 2×2 shifted for structures and 2×2 shifted for energies, which are extrapolated from a Gaussian smearing of 0.2 eV. Each energy had a search for lower electronic states. rev-vdW-DF2's also tested for a magnet, and the other methods have spin only where it found one. In a bond or a structure the slab's atoms are marked (s) and the layer's (l), and z is from the slab's highest atom under the layer alone. Atoms count as bonded within 1.22 times the sum of their covalent radii plus 0.1 Å, and hollows of different stacking aren't told apart. Wavenumbers are with the slab held still, so by the reduced mass the stretch of a bond to one of its atoms is too low, by up to about half where that atom is much the lighter. The layer is held still too, so the stretch of a heavy atom's bond to one of its light atoms can be several times too low. The layer's copies are spectators, and whatever the equation names is added to them. Every structure has that same count, which stay whole on the slab but are arranged anew, and its energy is taken against the layer alone, as its own search arranged it, which needn't be the lowest way. What is added can squeeze the spectators into the rest of a small cell, which can cost more than on a wide face at this coverage. Only a metal atom that is added, bare or in a complex, may bond to spectators, and not if one of its ligands is their like. Any other bond to one counts as another species, and so as another step. Whether such a layer would form, or last at a process's temperature, isn't tested here.", "the_layer_alone_in_rev-vdW-DF2": {"copies_by_their_bonds": {"H to 1 Rh": 16, "H to 1 Si": 8}}, "known_errors": ["Against 9 binding energies of H, O and small molecules on Ru, Rh and Ir, derived from measurements, the mean absolute error was 0.33 eV (29% of the mean size) in rev-vdW-DF2, 0.49 (43%) in r²SCAN+rVV10, 0.33 (29%) in optB88-vdW and 0.29 (25%) in RPBE. In rev-vdW-DF2, all of them were too strong. RPBE's error is mostly that of NH₃ and two alkanes, which it binds too weakly or not at all. In rev-vdW-DF2, 7 differences between them of over 0.2 eV (0.61 on average) were 25% off, and 100% had the right sign. So rev-vdW-DF2 missed our pass mark (0.2 eV and 25%, with differences under 50% off and 85% right in sign). Trends between faces are barely tested. No measured case had a halogen, a precursor or a large ligand, or was on Mo or a compound.", "That check is of clean faces. Among spectators only two values were checked, water's binding among O on Ru and CO's barrier to burning among O on Rh (with 0.44 of a layer, against the measured 0.5), and the mean absolute error was 0.18 eV (20% of the mean size) in rev-vdW-DF2, 0.33 (37%) in r²SCAN+rVV10, 0.18 (21%) in optB88-vdW and 0.27 (30%) in RPBE. These are too few for a pass.", "A lower arrangement may exist. A fragment that is no step's reactant has seldom had such a start.", "Of 161 random states and tops on covered faces, a search twice as long from another seed found one lower by over 0.1 eV for 29 (18%), by 1.12 eV at most, and only a higher one for 25. It found one for 1 of the 2 that had none.", "In 14 random cases with no spin in the narrower cells, VASP's r²SCAN+rVV10 gave the saddles' heights over their two ends within 0.008 eV of this program's on average (1.0% of their mean size), and 0.04 eV at worst."], "search": "The learned potential PET-MAD relaxed 64 starts, and then 32 changes to the lowest. Some were set aside, as a spectator rose out of contact with the slab (4 starts). Another learned potential relaxed the lowest again. DFT relaxed 5 of the proposed structures.", "reaction": "0.5 H2(g) → H*", "its_energy_eV": {"covered": {"rev-vdW-DF2": 0.07, "r²SCAN+rVV10": 0.01, "optB88-vdW": 0.12, "RPBE": 0.16, "range": "0.15 eV, of values near zero (0.11 eV without RPBE)", "signs": "too near zero to tell"}, "clean": {"rev-vdW-DF2": -0.29, "r²SCAN+rVV10": -0.37, "optB88-vdW": -0.31, "RPBE": -0.22}}, "rise_from_the_clean_face_eV": {"rev-vdW-DF2": 0.35, "r²SCAN+rVV10": 0.39, "optB88-vdW": 0.43, "RPBE": 0.38, "range": "0.08 eV, 21% of their mean size (0.08 eV without RPBE)", "signs": "agree"}, "in_rev-vdW-DF2": {"bonded": "H to 1 Rh", "bonded_on_the_clean_face": "H to 1 Si", "bonds_to_the_slab_Å": {"H1–Rh(s)": [1.59]}, "bader_charge_e": -0.08, "work_function_eV": {"the_layer_alone": 5.16, "with_it": 5.11}, "wavenumbers_cm-1": "493 522 1946", "to_the_nearest_spectators_Å": ["H1–H(l) 2.05", "H1–H(l) 2.22", "H1–H(l) 2.40"], "structure_Å": "H1 0.00 0.00 0.56; Rh(s) 0.11 0.59 -0.91; H(l) 1.07 1.70 0.13; H(l) -1.86 -0.69 1.55; H(l) 2.11 -1.13 0.66"}, "run_times": ["a search for a fragment's layers with the learned potential PET-MAD (134 atoms): 4,256 s on 16 vCPUs (AMD EPYC).", "anneals by molecular dynamics, and relaxations with a learned potential, and not DFT (120 atoms): 114 s on one shared H100.", "relaxations with a learned potential, and not DFT, 2 runs (120 to 121 atoms): 1 to 2 s each on one shared H100.", "rev-vdW-DF2 relaxation of a slab in our DFT code, 9 runs (120 to 121 atoms): 57 to 298 s each on 16 vCPUs (AMD EPYC, Intel Xeon).", "rev-vdW-DF2 single point on a slab in our DFT code, with a search for lower electronic states, 4 runs (120 to 121 atoms): 32 to 298 s each on 16 vCPUs (AMD EPYC, Intel Xeon).", "a search for a fragment's poses with the learned potential PET-MAD (97 atoms): 116 s on 16 vCPUs (AMD EPYC).", "a search for a fragment's poses among spectators with the learned potential PET-MAD (121 atoms): 298 s on 16 vCPUs (Intel Xeon).", "r²SCAN+rVV10 single point on a slab in our DFT code, with a search for lower electronic states, 2 runs (120 to 121 atoms): 204 to 407 s each on 16 vCPUs (AMD EPYC, Intel Xeon).", "optB88-vdW single point on a slab in our DFT code, with a search for lower electronic states, 2 runs (120 to 121 atoms): 33 to 105 s each on 16 vCPUs (AMD EPYC, Intel Xeon).", "RPBE single point on a slab in our DFT code, with a search for lower electronic states, 2 runs (120 to 121 atoms): 36 s each on 16 vCPUs (AMD EPYC, Intel Xeon).", "rev-vdW-DF2 force constants of an adsorbate by finite differences in our DFT code (121 atoms): 410 s on 16 vCPUs (Intel Xeon)."]}